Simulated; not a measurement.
{"formula": "ScRh4Zn3", "space_group": "R-3m", "property": "plasma frequency and Fermi velocity", "method": {"name": "r²SCAN", "program": "The DFT code and BoltzTraP2 26.3.1", "known_error": "In our tests on 28 metals, its plasma frequencies missed the measured ones by 13% in the median and were mostly too high, most of all in the magnets Fe and FeSn, at 1.7 and 2.6 times the measured."}, "notes": ["BoltzTraP2 interpolated the bands from 213 irreducible k-points. The sums over the Fermi surface are at 300 K, without spin–orbit coupling. The plasma frequency is Drude's, unscreened. All electrons are taken to have one mean free path λ, which isn't calculated. Correlations that make electrons heavier are left out."], "values": {"plasma_frequency_eV": 5.24, "rms_fermi_velocity_1e5_m_per_s": 5.88, "resistivity_times_mean_free_path_1e-16_ohm_m2": 10.9, "lowest_plasma_frequency_eV": 5.13, "highest_plasma_frequency_eV": 5.29, "resistivity_times_mean_free_path_along_best_axis_1e-16_ohm_m2": 10.8, "resistivity_times_mean_free_path_along_worst_axis_1e-16_ohm_m2": 11.2}, "structure": {"cell": {"a": 4.297, "c": 21.008}, "sites": [["Sc", "3a", 0, 0, 0], ["Rh", "6c", 0, 0, 0.1276], ["Rh", "6c", 0, 0, 0.3779], ["Zn", "3b", 0, 0, 0.5], ["Zn", "6c", 0, 0, 0.2503]], "relaxed_in": "r²SCAN", "starting_structure": "a calculated one from the Alexandria database"}, "ground_state": {"method": "r²SCAN", "program": "dft", "energy_above_hull_meV_per_atom": 3, "magnetic_order": "none"}, "notes_on_the_results": {"notes": ["The plasma frequency is 5.29 eV in the ab plane and 5.13 along c, with a root mean square of 5.24. On their own k-mesh, these sums have 0.43 states per eV and atom at the Fermi level.", "The resistivity times λ is 10.8 × 10⁻¹⁶ Ω m² in the ab plane and 11.2 along c, with a harmonic mean of 10.9."]}, "run_times": {"this_property": ["r²SCAN single point with band energies (8 atoms, 500 k-points, bands at 98 k-points): 13 s on 4 vCPUs (AMD EPYC).", "r²SCAN single point with band energies, 2 runs (8 atoms, 500 k-points): 10 s (bands at 213 k-points) and 12 s (bands at 320 k-points) on 16 vCPUs (AMD EPYC).", "BoltzTraP2, band interpolation and Boltzmann transport, 2 runs (8 atoms, 7 bands): 6 s (213 irreducible k-points) and 9 s (98 irreducible k-points) on 4 vCPUs.", "Together these used 7.7 vCPU-minutes."]}}